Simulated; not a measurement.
{"formula": "Tl6SeI4", "space_group": "P4/mnc", "property": "relaxed structure and ground state", "method": {"name": "PBE", "program": "dft", "in_general": "The crystal is relaxed with density functional theory in a plane-wave PAW code, using PBE, a GGA functional, with spin. DFT starts from a learned potential's guess (PET-MAD or PET-OMat) where that lies near the starting structure, and from the starting structure too where the guess goes far. A few collinear magnetic orders are tried wherever a moment survives, and the relaxation keeps the starting symmetry unless such an order lowers it. All this is at 0 K, for perfectly ordered crystals, without zero-point energy, spin–orbit coupling, a Hubbard U or long-range dispersion forces.", "caveats": ["Spin–orbit coupling, which is left out, may narrow this gap. In our tests on 202 insulators with thallium, pooled over methods from PBE and r²SCAN to hybrids and G₀W₀, it took 0.15 eV off the gap in the median, and up to 1.0."]}, "structure": {"cell": {"a": 9.556, "c": 10.002}, "sites": [["Tl", "4e", 0, 0, 0.3005], ["Tl", "8h", 0.0911, 0.3092, 0], ["Se", "2a", 0, 0, 0], ["I", "8g", 0.1757, 0.6757, 0.25]], "relaxed_in": "PBE", "starting_structure": "a measured one from the Crystallography Open Database", "before_relaxation": {"space_group": "P4/mnc", "cell": {"a": 9.178, "c": 9.675}, "sites": [["Tl", "4e", 0, 0, 0.3054], ["Tl", "8h", 0.1095, 0.317, 0], ["Se", "2a", 0, 0, 0], ["I", "8g", 0.163, 0.663, 0.25]]}}, "values": {"volume_Å3_per_atom": 41.51, "density_g_per_cm3": 6.59, "formation_energy_eV_per_atom": -0.6, "band_gap_eV": 1.73, "least_direct_gap_eV": 1.73, "magnetic_order": "none"}, "measured": ["Measured at an unlisted temperature: a = 9.178 Å and c = 9.675 Å (Johnsen et al., Journal of the American Chemical Society, 2011; COD 4106340). The relaxed volume is 12.1% larger. In the measured cell, the relaxed fractional coordinates put every atom within 0.19 Å of its measured place."], "notes_on_the_results": {"notes": ["Relaxed Tl₆SeI₄: space group P4/mnc, 22 atoms in the primitive cell, 41.51 Å³ per atom, 6.59 g/cm³", "Neighbours: Tl1 has 1 Se at 3.01 Å and 4 I at 3.56 Å. Tl2 has 1 Se at 3.08 Å and 4 I (2 at 3.57 and 2 at 3.58 Å). Se has 6 Tl (2 at 3.01 and 4 at 3.08 Å). I has 6 Tl (2 at 3.56, 2 at 3.57 and 2 at 3.58 Å). The shortest Tl–Tl distance is 3.99 Å.", "Formation energy: −0.600 eV per atom, from hcp Tl (space group P6_3/mmc), trigonal Se (space group P3_121) and solid I₂ (space group Cmce).", "Magnetism: no moments survive from a start with parallel spins.", "Band gap (PBE): 1.73 eV, direct, at Γ. Spin–orbit coupling, which is left out, may narrow this gap. In our tests on 202 insulators with thallium, pooled over methods from PBE and r²SCAN to hybrids and G₀W₀, it took 0.15 eV off the gap in the median, and up to 1.0."]}, "run_times": {"this_calculation": ["PBE single point (22 atoms, 3×3×3 k-mesh, spin-polarised): 48 s on 4 vCPUs (AMD EPYC).", "PBE relaxation, 2 runs (22 atoms): 9 s (54 k-points, 2 steps) and 14 s (3×3×3 k-mesh, 6 steps) on 16 vCPUs (AMD EPYC).", "PBE single point with band energies (22 atoms, 3×3×3 k-mesh, bands at 30 k-points): 15 s on 16 vCPUs (AMD EPYC).", "PBE single point with band energies (22 atoms, 3×3×3 k-mesh, bands at 3 k-points): 14 s on 4 vCPUs (AMD EPYC).", "Together these used 14 vCPU-minutes."]}}